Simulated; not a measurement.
{"formula": "MgHf4Co5", "space_group": "P4/mmm", "property": "relaxed structure and formation energy", "method": {"name": "r²SCAN", "program": "dft", "known_error": "On magnetic metals in our tests, it missed measured formation enthalpies by 0.08 eV per atom and volumes by 2% on average. Its competing phases and elements may have used any of our builds. Put on one zero, their energies agreed within 0.13 meV per atom in nine of ten, but about one magnetic run in fifty ended in another state."}, "notes": ["A learned potential took the relaxation's first steps, and DFT finished it. No distortion of lower symmetry was looked for, except any that an order of spins or orbitals brings, so the crystal may be unstable against one.", "The values with spin–orbit coupling rest on a further run, with no atom moved and the spins started along c. All the others leave it out.", "The hull is built from a list of measured and predicted phases of these elements, in the same method. Most of those were relaxed by a learned potential and then loosely by DFT, which in a few left the potential's cell as it was.", "In our tests the cohesive energies of 22 transition metals missed by 0.4 eV per atom on average, and a compound carries its elements' errors in proportion.", "The states at the Fermi level are averaged over about 0.1 eV.", "A label such as Hf1 counts that element's sites, in the structure's order.", "Our list of phases has no other structure of this formula, so none was compared.", "r²SCAN puts the magnetic metals Cr, Fe and Co too low in energy beside many of their compounds, so one that has been made can seem unstable, most of all where that element is among its competing phases. In our tests, the formation energies of CoSb, Co₂P, Zr₂Co, HfCo₂, FeGe, FeSi and Cr₃Si lay about 0.1 to 0.2 eV per atom above measured ones, but those of Pt's alloys with Cr or Fe (CrPt₃, FePt, FePt₃ and Fe₃Pt) lay about as far below.", "r²SCAN can give a metal moments that are too large, or that the real one lacks, and can choose the wrong order."], "caution": "Some of these results are doubtful; see the notes after them.", "structure": {"cell": {"a": 3.164, "c": 15.585}, "sites": [["Mg", "1a", 0, 0, 0], ["Hf", "2g", 0, 0, 0.1938], ["Hf", "2g", 0, 0, 0.3979], ["Co", "1d", 0.5, 0.5, 0.5], ["Co", "2h", 0.5, 0.5, 0.1037], ["Co", "2h", 0.5, 0.5, 0.298]], "relaxed_in": "r²SCAN", "before_relaxation": {"source": "a calculated one from the Alexandria database", "space_group": "P4/mmm", "cell": {"a": 3.152, "c": 15.523}, "sites": [["Mg", "1a", 0, 0, 0], ["Hf", "2g", 0, 0, 0.1934], ["Hf", "2g", 0, 0, 0.3976], ["Co", "1d", 0.5, 0.5, 0.5], ["Co", "2h", 0.5, 0.5, 0.1057], ["Co", "2h", 0.5, 0.5, 0.2985]]}}, "values": {"formation_energy_eV_per_atom": -0.309, "energy_above_hull_meV_per_atom": 28, "cohesive_energy_eV_per_atom": 5.39, "band_gap_eV": 0.0, "states_at_fermi_level_per_eV_per_atom": 0.3, "unenhanced_sommerfeld_coefficient_mJ_per_K2_per_mol_of_atoms": 0.71, "density_g_per_cm3": 10.99, "volume_Å3_per_atom": 15.6, "magnetic_order": "antiferromagnetic", "kind_of_order_is_decided_in_this_method": false, "net_moment_μB_per_formula_unit": 0.0, "formation_energy_with_spin_orbit_eV_per_atom": -0.318, "band_gap_with_spin_orbit_eV": 0.0, "states_at_fermi_level_with_spin_orbit_per_eV_per_atom": 0.31, "dimensions_of_bonding": 3, "is_polar": false, "nearest_neighbours_Å": {"Hf–Co": 2.64, "Mg–Co": 2.76}, "neighbours": {"Mg": "8 Co at 2.76 Å, 2 Hf at 3.02 Å and 4 Mg at 3.16 Å", "Hf1": "8 Co (4 at 2.64 and 4 at 2.76 Å), 1 Mg at 3.02 Å and 5 Hf (4 at 3.16 and 1 at 3.18 Å)", "Hf2": "8 Co (4 at 2.73 and 4 at 2.75 Å) and 6 Hf (4 at 3.16 and 2 at 3.18 Å)", "Co1": "8 Hf at 2.75 Å and 6 Co (2 at 3.15 and 4 at 3.16 Å)", "Co2": "4 Hf at 2.64 Å, 4 Mg at 2.76 Å and 6 Co (1 at 3.03, 4 at 3.16 and 1 at 3.23 Å)", "Co3": "8 Hf (4 at 2.73 and 4 at 2.76 Å) and 6 Co (1 at 3.03, 1 at 3.15 and 4 at 3.16 Å)"}, "lowest_mixture_of_other_formulas": [{"formula": "HfCo", "space_group": "Pm-3m", "share_of_atoms": 0.729, "formation_energy_eV_per_atom": -0.412, "structure_is_from": "the Materials Project"}, {"formula": "Hf6Co23", "space_group": "Fm-3m", "share_of_atoms": 0.171, "formation_energy_eV_per_atom": -0.211, "structure_is_from": "the Materials Project"}, {"formula": "Mg", "share_of_atoms": 0.1}], "energy_above_that_mixture_meV_per_atom": 28}, "notes_on_the_results": {"notes": ["The formation energy is relative to hcp Mg, hcp Hf and ferromagnetic fcc Co (lower in r²SCAN than its usual form).", "The magnetic order is undecided, since the lowest states are too close to rank with confidence."]}, "run_times": {"relaxation_and_ground_state": ["The learned potential PET-OMat, first guess at the structure, which DFT may not use (10 atoms): 7 s on 4 vCPUs (Intel Xeon).", "r²SCAN single point, 15 runs (10 atoms): from 14 s (324 k-points, light settings) to 93 s (324 k-points, spin-polarised, light settings) on 4 vCPUs, summing to 8.2 min.", "r²SCAN single point, 22 runs (spin-polarised): from 10 s (20 atoms, 162 k-points, light settings) to 60 s (20 atoms, 200 k-points, light settings) on 16 vCPUs, summing to 11 min.", "r²SCAN relaxation, 9 runs (spin-polarised): from 19 s (10 atoms, 288 k-points, 5 steps) to 89 s (20 atoms, 288 k-points, 4 steps) on 16 vCPUs, summing to 6.0 min.", "r²SCAN single point, 2 runs (20 atoms, 196 k-points, spin-polarised, light settings): 3.9 to 4.3 min each on 16 vCPUs.", "r²SCAN single point with band energies (20 atoms, 288 k-points, bands at 120 k-points, spin-polarised): 49 s on 16 vCPUs (AMD EPYC).", "r²SCAN single point with density of states (20 atoms, 81 k-points, 648-point k-mesh for the density of states, spin-polarised): 31 s on 16 vCPUs (AMD EPYC).", "r²SCAN+SOC single point with density of states (20 atoms, 81 k-points, 648-point k-mesh for the density of states): 2.1 min on 16 vCPUs (AMD EPYC).", "Together these used 8.1 vCPU-hours."]}}